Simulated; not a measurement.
{"formula": "Sc2V4Al3C3", "space_group": "C2/c", "property": "orbital make-up of the electronic states", "method": {"name": "r²SCAN, with Löwdin's projections of the states", "program": "our DFT code", "known_error": "In our tests on 61 crystals, our DFT code and VASP agreed within 0.05 eV on a centre and 1 point on a share nine times in ten, but another choice of orbitals often changes a share by 10 to 60% of itself, and typically moves a centre by 0.1 eV, or by 0.3 for an early metal's d and 0.7 for a metal's p."}, "notes": ["Our DFT code projects the states on free atoms' orbitals, made orthogonal by Löwdin's method, and our own script averages over energy, so counts and shares are approximate.", "A shell's centre is the mean energy of the middle 80% of its filled states, over all its element's atoms, and its marks are the means around their 10% and 90% points. Its count includes its share of the bonds, so a formally empty shell has one too.", "Energies are from the Fermi level, and states are counted down to −17 eV. A shell may have gaps between its marks, so its centre is a mean and needn't be a level. Weight in a distant band can pull a mark far out, and the centre too.", "Densities of states are of both spins, and are converged to about 5%, except beside narrow peaks and in dips. Those at the Fermi level are averaged over about 0.1 eV, so beside a steep edge they take in its tail.", "The rest of the states lies in shells that aren't named, such as most elements' outer s, or in no orbital, as between the atoms. Most metals' empty p shells aren't projected on, so their neighbours' counts and shares take in part of that weight.", "The d shell of Sc is wide enough to take in part of the neighbours' states, so its weight in the filled states and at the Fermi level can be too high."], "caution": "The crystal's structure or ground state is in some doubt; see the notes after the results.", "values": {"filled_shells": {"Sc 3d": {"electrons_per_atom": 1.9, "centre_eV": -2.41, "lower_mark_eV": null, "upper_mark_eV": -0.4}, "V 3d": {"electrons_per_atom": 3.9, "centre_eV": -2.48, "lower_mark_eV": -6.0, "upper_mark_eV": -0.5}, "Al 3p": {"electrons_per_atom": 2.5, "centre_eV": -3.21, "lower_mark_eV": null, "upper_mark_eV": -1.1}, "C 2p": {"electrons_per_atom": 3.3, "centre_eV": -3.95, "lower_mark_eV": -5.3, "upper_mark_eV": -2.6}}, "states_at_the_fermi_level_per_eV_per_atom": 0.61, "mean_states_per_eV_per_atom_in_ranges_from_the_fermi_level": {"−1.5 to 0 eV": 0.52, "−0.3 to 0 eV": 0.46, "0 to 0.3 eV": 0.71, "0 to 1.5 eV": 0.61}, "shares_at_the_fermi_level_percent": {"V 3d": 65, "Sc 3d": 18, "Al 3p": 7, "C 2p": 3, "the rest": 7}, "states_at_the_fermi_level_per_eV_per_atom_of_its_element": {"Sc 3d": 0.65, "V 3d": 1.2, "Al 3p": 0.16, "C 2p": 0.071}}, "structure": {"cell": {"a": 9.164, "b": 5.286, "c": 13.518, "beta": 103.43}, "sites": [["Sc", "8f", 0.0409, 0.0792, 0.8895], ["V", "8f", 0.1089, 0.4044, 0.0746], ["V", "8f", 0.2308, 0.4228, 0.4255], ["Al", "4e", 0, 0.427, 0.25], ["Al", "8f", 0.2449, 0.1591, 0.2516], ["C", "4c", 0.25, 0.25, 0], ["C", "8f", 0.0869, 0.2606, 0.5]], "relaxed_in": "r²SCAN", "starting_structure": "a calculated one from the Open Quantum Materials Database"}, "ground_state": {"method": "r²SCAN", "program": "our DFT code", "energy_above_hull_meV_per_atom": 0, "magnetic_order": "ferromagnetic", "kind_of_order_is_decided_in_this_method": false}, "notes_on_the_results": {"notes": ["Part of Sc 3d lies far down, among the s bands, which pull its lower mark down to −7.3 eV, so that isn't given as a value.", "Part of Al 3p lies far down, among the s bands, which pull its lower mark down to −7.1 eV, so that isn't given as a value.", "Within 1.5 eV of the Fermi level the density of states, per eV and atom and averaged over about 0.1 eV, is highest (0.81) at −1.35 eV. It stays above half of that from −2.23 to −0.43 eV, which reaches beyond those 1.5 eV. Within 1.5 eV of the Fermi level it is lowest (0.38) at −0.35 eV.", "The remaining notes are on the crystal's structure and ground state.", "The magnetic order is undecided, since the lowest states are too close to rank with confidence. DFT often gives a metal weak moments that the real one lacks, so this one's may not be real."]}, "run_times": {"this_property": ["Our DFT code, r²SCAN single point with density of states (24 atoms, 8×8×8 k-mesh, 15×15×15 k-mesh for the density of states, spin-polarised): 7.8 min on 16 vCPUs (AMD EPYC)."]}}